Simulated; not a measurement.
{"material": "Ta₂AlC on H-terminated diamond(111)", "family": "contacts to diamond", "design": {"semiconductor": "diamond", "face": "(111)", "contact": "Ta2AlC", "termination": "H"}, "name": "Ta₂AlC on H-terminated diamond(111)", "semiconductor": "diamond", "semiconductor_face": "(111)", "contact": "Ta2AlC", "contact_structure": "MAX phase", "contact_space_group": "P6_3/mmc", "spin": "none, so any magnetic order is left out", "terminating_element": "H", "segregated_element": null, "method": "Periodic cells of alternating semiconductor and contact, each with two interfaces and its own orientation of the contact, which takes the strain. The learned potential PET-MAD chose each cell's endings and arrangement. Our DFT code then relaxed all but the semiconductor's middle in r²SCAN (PAW, 480 eV). A barrier joins r²SCAN's Fermi level to the bulk's HSE06 band edges through the electrostatic potential in that middle, with spin–orbit coupling in the valence edge. It and the interface energy are means of the cell's two interfaces. The interface energy is against the bulk semiconductor and the strained contact, whose strain energy is the learned potential's, at the chemical potentials given, which are in the middle of any range that is left free, and against the pure element for any added atoms. That with no reservoir has each cell at the potentials that favour it least, of those that the two crystals allow. A relaxation has settled once its forces are under 0.12 eV/Å and the next step promises under 0.03 eV, or once they are under 0.35 eV/Å and two steps have gained under 0.03 eV.", "check_against_measurements": {"summary": "This method failed its comparison with measurements on such contacts. Against published hole barriers of 38 contacts on bare or terminated diamond, it was 0.62 eV off (root mean square), and 0.31 eV too high on average. The difference between two contacts or terminations was 0.66 eV off, which ties with the 0.67 eV of predicting none. Compounds and interface energies are unchecked. That comparison came before terminated faces were made to keep their order, and a rerun of most of those cases was no better. The calculated gap is 5.30 eV, against a measured 5.47 (as quoted by Baumann and Nemanich, Journal of Applied Physics 83, 2072, 1998). So these values are this method's, and aren't known to be a real contact's.", "properties": {}}, "notes": ["with one cell, the barrier is that of the arrangement found, and another search could give a different one", "every interface is clean and at 0 K; the search lets the outer 3 to 4 Å of each crystal mix, which for a reactive metal can take up most or all of the contact, as that may be only 11 Å thick", "the search is short and can miss the lowest arrangement, and the barriers have no image lowering or band bending", "the k-mesh is shifted to leave out the zone's centre, so states at a band's very edge aren't sampled; a negative barrier means that the Fermi level lies in the band, and its size is rough", "VASP supplied the band edges' small steps from the k-mesh to the true extrema, and the spin–orbit shift", "each face has one terminating atom for each of its outer atoms, and the search favoured arrangements that keep that layer on it under the contact"], "caution": "Some of these results are doubtful; see the notes after them.", "electron_barrier_eV": 4.77, "hole_barrier_eV": 0.52, "hse06_band_gap_eV": 5.3, "interface_energy_J_per_m2": 2.09, "interface_energy_with_no_reservoir_J_per_m2": 3.45, "values_are": "means over the cells", "cells_without_a_result": 0, "barrier_standard_error_eV": 0.14, "barrier_standard_error_is": "from the 0.14 eV by which such a contact's cells usually scatter", "chemical_potentials_against_the_elements_eV": {"C": 0.0, "Ta": -0.62, "Al": -1.24}, "cells": [{"contact_face": "(0001)", "contact_strains_percent": [-5.5, -5.5], "area_angstrom2": 22.0, "formula": "C92H8Al9Ta24", "electron_barrier_eV": 4.77, "hole_barrier_eV": 0.52, "interface_energy_J_per_m2": 2.09, "rough_electron_barriers_at_the_semiconductors_upper_and_lower_faces_from_the_field_in_its_middle_eV": [4.87, 4.68], "k_mesh": [6, 6, 1], "largest_force_eV_per_angstrom": 0.222, "relaxation_settled": true, "thickest_mixed_layer_angstrom": 0.0, "contact_atoms": 45, "contact_atoms_over_3.6_angstrom_from_the_semiconductors": 45, "structure_from_the_learned_potential": {"lattice_angstrom": [[5.035, 0.0, 0.0], [-2.518, 4.361, 0.0], [1.238, 0.758, 52.128]], "species": ["Ta", "Ta", "Ta", "C", "C", "C", "Ta", "Ta", "Ta", "H", "H", "H", "H", "C", "C", "C", "C", "C", "C", "C", "C", "C", "C", "C", "C", "C", "C", "C", "C", "C", "C", "C", "C", "C", "C", "C", "C", "C", "C", "C", "C", "C", "C", "C", "C", "C", "C", "C", "C", "C", "C", "C", "C", "C", "C", "C", "C", "C", "C", "C", "C", "C", "C", "C", "C", "C", "C", "C", "C", "C", "C", "C", "C", "C", "C", "C", "C", "C", "C", "C", "C", "C", "C", "C", "C", "C", "C", "C", "C", "C", "C", "C", "C", "H", "H", "H", "H", "Ta", "Ta", "Ta", "C", "C", "C", "Ta", "Ta", "Ta", "Al", "Al", "Al", "Ta", "Ta", "Ta", "C", "C", "C", "Ta", "Ta", "Ta", "Al", "Al", "Al", "Ta", "Ta", "Ta", "C", "C", "C", "Ta", "Ta", "Ta", "Al", "Al", "Al"], "cartesian_positions_angstrom": [[5.05, 0.041, -17.563], [0.015, 2.949, -17.563], [2.533, 1.495, -17.563], [1.696, 0.04, -16.236], [4.213, 1.493, -16.236], [1.696, 2.947, -16.236], [3.374, 0.039, -14.936], [3.375, 2.945, -14.935], [0.857, 1.493, -14.936], [2.504, -0.001, -11.607], [5.032, 0.007, -11.604], [-1.268, 2.185, -11.606], [1.245, 2.181, -11.608], [2.512, 0.004, -10.504], [-0.01, 0.002, -10.502], [3.768, 2.185, -10.503], [1.248, 2.182, -10.506], [-0.01, 2.912, -10.019], [2.507, 2.908, -10.018], [3.769, 0.732, -10.016], [1.249, 0.728, -10.019], [-0.008, 2.905, -8.474], [2.511, 2.908, -8.476], [1.253, 0.728, -8.474], [3.771, 0.727, -8.474], [-1.265, 3.635, -7.96], [2.512, 1.454, -7.958], [-0.006, 1.453, -7.96], [1.25, 3.635, -7.961], [-1.268, 3.631, -6.415], [-0.006, 1.455, -6.416], [2.511, 1.451, -6.416], [1.254, 3.631, -6.42], [-1.266, 2.176, -5.906], [2.514, -0.004, -5.905], [1.254, 2.179, -5.907], [-2.527, 4.36, -5.907], [3.776, 2.177, -4.368], [-2.518, 4.361, -4.368], [1.26, 2.181, -4.368], [2.52, -0.001, -4.365], [1.26, 0.727, -3.856], [-0.002, 2.906, -3.854], [3.776, 0.725, -3.851], [2.519, 2.907, -3.853], [1.259, 0.727, -2.313], [0.0, 2.907, -2.313], [3.777, 0.727, -2.313], [2.518, 2.907, -2.313], [2.518, 1.454, -1.799], [1.259, 3.634, -1.799], [0.0, 1.454, -1.799], [-1.259, 3.634, -1.799], [2.518, 1.454, -0.257], [1.259, 3.634, -0.257], [0.0, 1.454, -0.257], [-1.259, 3.634, -0.257], [-1.259, 2.18, 0.257], [-2.518, 4.361, 0.257], [1.259, 2.18, 0.257], [0.0, 4.361, 0.257], [-1.259, 2.18, 1.799], [-2.518, 4.361, 1.799], [1.259, 2.18, 1.799], [0.0, 4.361, 1.799], [0.0, 2.907, 2.313], [1.259, 0.727, 2.313], [2.518, 2.907, 2.313], [3.777, 0.727, 2.313], [-0.002, 2.904, 3.857], [1.259, 0.726, 3.855], [2.519, 2.904, 3.853], [3.782, 0.725, 3.854], [2.522, 1.45, 4.366], [1.259, 3.63, 4.365], [0.002, 1.453, 4.368], [-1.259, 3.632, 4.365], [1.257, 3.638, 5.907], [-0.004, 1.458, 5.904], [-1.259, 3.639, 5.904], [2.514, 1.457, 5.905], [1.255, 2.182, 6.42], [0.0, 0.006, 6.422], [3.773, 2.184, 6.418], [2.515, 0.005, 6.422], [-0.003, 0.006, 7.967], [1.256, 2.186, 7.966], [2.513, 0.006, 7.966], [-1.262, 2.186, 7.966], [3.773, 0.732, 8.451], [2.515, 2.912, 8.452], [-0.003, 2.913, 8.45], [1.256, 0.733, 8.454], [3.774, 0.741, 9.554], [2.516, 2.907, 9.554], [1.259, 0.737, 9.555], [-0.008, 2.91, 9.551], [-0.413, 3.705, 12.913], [2.105, 2.252, 12.913], [-0.414, 0.798, 12.914], [-2.092, 3.706, 14.214], [0.426, 2.253, 14.214], [2.944, 0.799, 14.214], [1.265, 0.801, 15.54], [1.265, 3.708, 15.54], [-1.253, 2.254, 15.54], [-0.417, 3.705, 17.828], [-0.417, 0.798, 17.828], [2.101, 2.251, 17.828], [1.26, 0.8, 20.122], [-1.258, 2.254, 20.122], [1.26, 3.707, 20.122], [2.939, 0.799, 21.442], [0.422, 2.252, 21.442], [-2.096, 3.706, 21.442], [-0.418, 3.706, 22.761], [-0.418, 0.799, 22.761], [2.1, 2.253, 22.761], [1.259, 0.796, 25.053], [-1.258, 2.249, 25.053], [1.259, 3.703, 25.053], [-0.422, 3.708, 27.344], [-0.422, 0.801, 27.344], [2.095, 2.255, 27.344], [2.937, 0.801, 28.663], [0.419, 2.254, 28.663], [-2.099, 3.708, 28.663], [1.259, 0.803, 29.983], [-1.259, 2.256, 29.983], [1.259, 3.71, 29.983], [-0.423, 3.705, 32.28], [-0.423, 0.797, 32.28], [2.095, 2.251, 32.28]]}, "structure_relaxed_in_r2scan": {"lattice_angstrom": [[5.035, 0.0, 0.0], [-2.518, 4.361, 0.0], [1.239, 0.762, 52.203]], "species": ["Ta", "Ta", "Ta", "C", "C", "C", "Ta", "Ta", "Ta", "H", "H", "H", "H", "C", "C", "C", "C", "C", "C", "C", "C", "C", "C", "C", "C", "C", "C", "C", "C", "C", "C", "C", "C", "C", "C", "C", "C", "C", "C", "C", "C", "C", "C", "C", "C", "C", "C", "C", "C", "C", "C", "C", "C", "C", "C", "C", "C", "C", "C", "C", "C", "C", "C", "C", "C", "C", "C", "C", "C", "C", "C", "C", "C", "C", "C", "C", "C", "C", "C", "C", "C", "C", "C", "C", "C", "C", "C", "C", "C", "C", "C", "C", "C", "H", "H", "H", "H", "Ta", "Ta", "Ta", "C", "C", "C", "Ta", "Ta", "Ta", "Al", "Al", "Al", "Ta", "Ta", "Ta", "C", "C", "C", "Ta", "Ta", "Ta", "Al", "Al", "Al", "Ta", "Ta", "Ta", "C", "C", "C", "Ta", "Ta", "Ta", "Al", "Al", "Al"], "cartesian_positions_angstrom": [[5.055, 0.032, -17.566], [0.02, 2.94, -17.566], [2.537, 1.486, -17.566], [1.703, 0.04, -16.248], [4.22, 1.494, -16.248], [1.703, 2.948, -16.248], [3.386, 0.05, -14.959], [3.387, 2.957, -14.959], [0.869, 1.503, -14.959], [2.509, -0.0, -11.618], [5.02, -0.006, -11.617], [-1.267, 2.176, -11.619], [1.251, 2.186, -11.615], [2.507, -0.0, -10.515], [-0.01, -0.001, -10.515], [3.766, 2.181, -10.516], [1.248, 2.179, -10.512], [-0.01, 2.908, -10.031], [2.507, 2.906, -10.028], [3.766, 0.726, -10.032], [1.25, 0.725, -10.027], [-0.008, 2.906, -8.483], [2.512, 2.909, -8.479], [1.252, 0.729, -8.48], [3.768, 0.726, -8.484], [-1.264, 3.635, -7.964], [2.513, 1.454, -7.964], [-0.009, 1.453, -7.964], [1.251, 3.633, -7.968], [-1.266, 3.639, -6.422], [-0.006, 1.457, -6.423], [2.509, 1.455, -6.421], [1.253, 3.636, -6.424], [-1.265, 2.183, -5.91], [2.513, 0.001, -5.911], [1.252, 2.182, -5.909], [-2.524, 4.364, -5.91], [3.775, 2.182, -4.367], [-2.518, 4.365, -4.369], [1.258, 2.183, -4.369], [2.515, 0.002, -4.371], [1.258, 0.729, -3.852], [-0.001, 2.909, -3.854], [3.775, 0.728, -3.855], [2.518, 2.91, -3.856], [1.259, 0.727, -2.313], [0.0, 2.907, -2.313], [3.777, 0.727, -2.313], [2.518, 2.907, -2.313], [2.518, 1.454, -1.799], [1.259, 3.634, -1.799], [0.0, 1.454, -1.799], [-1.259, 3.634, -1.799], [2.518, 1.454, -0.257], [1.259, 3.634, -0.257], [0.0, 1.454, -0.257], [-1.259, 3.634, -0.257], [-1.259, 2.18, 0.257], [-2.518, 4.361, 0.257], [1.259, 2.18, 0.257], [0.0, 4.361, 0.257], [-1.259, 2.18, 1.799], [-2.518, 4.361, 1.799], [1.259, 2.18, 1.799], [0.0, 4.361, 1.799], [0.0, 2.907, 2.313], [1.259, 0.727, 2.313], [2.518, 2.907, 2.313], [3.777, 0.727, 2.313], [-0.002, 2.908, 3.856], [1.258, 0.726, 3.852], [2.516, 2.907, 3.855], [3.774, 0.726, 3.855], [2.516, 1.452, 4.368], [1.258, 3.633, 4.366], [0.001, 1.452, 4.366], [-1.26, 3.634, 4.369], [1.26, 3.632, 5.907], [-0.0, 1.451, 5.909], [-1.257, 3.629, 5.911], [2.52, 1.452, 5.91], [1.26, 2.179, 6.422], [0.002, -0.005, 6.425], [3.779, 2.177, 6.428], [2.521, -0.003, 6.422], [0.006, -0.006, 7.973], [1.264, 2.173, 7.971], [2.524, -0.006, 7.971], [-1.252, 2.172, 7.976], [3.782, 0.719, 8.463], [2.524, 2.9, 8.457], [0.008, 2.901, 8.462], [1.267, 0.72, 8.457], [3.776, 0.719, 9.565], [2.529, 2.903, 9.56], [1.27, 0.722, 9.559], [0.012, 2.896, 9.564], [-0.41, 3.719, 12.93], [2.108, 2.265, 12.93], [-0.41, 0.812, 12.93], [-2.094, 3.71, 14.22], [0.424, 2.256, 14.22], [2.942, 0.802, 14.22], [1.258, 0.794, 15.536], [1.258, 3.702, 15.536], [-1.259, 2.248, 15.536], [-0.419, 3.703, 17.838], [-0.419, 0.796, 17.838], [2.098, 2.249, 17.838], [1.261, 0.799, 20.135], [-1.257, 2.253, 20.135], [1.261, 3.706, 20.135], [2.938, 0.797, 21.462], [0.42, 2.25, 21.462], [-2.097, 3.704, 21.462], [-0.42, 3.702, 22.791], [-0.42, 0.795, 22.791], [2.098, 2.249, 22.791], [1.262, 0.802, 25.086], [-1.255, 2.255, 25.086], [1.262, 3.709, 25.086], [-0.42, 3.703, 27.38], [-0.42, 0.796, 27.38], [2.098, 2.249, 27.38], [2.938, 0.797, 28.709], [0.42, 2.25, 28.709], [-2.098, 3.704, 28.709], [1.261, 0.799, 30.037], [-1.257, 2.253, 30.037], [1.261, 3.706, 30.037], [-0.42, 3.703, 32.334], [-0.42, 0.796, 32.334], [2.098, 2.25, 32.334]]}}], "notes_on_the_results": {"notes": ["at hole barriers under 0.59 eV the Fermi level is inside r²SCAN's own valence band, whose holes may hold the barrier up", "the search could add or remove atoms at the chemical potentials given, as if from a reservoir, and the interface energy includes what that gained; had the two crystals been their only source, with pure elements left over, the same cells would give 3.45 J/m², or less if those elements reacted in turn"]}, "run_times": ["structure search with the learned potential PET-MAD (133 atoms): 759 s on 16 vCPUs (AMD EPYC).", "r²SCAN relaxation in our DFT code (133 atoms): 343 s on 16 vCPUs (Intel Xeon).", "r²SCAN single point in our DFT code (133 atoms): 396 s on 16 vCPUs (Intel Xeon)."]}